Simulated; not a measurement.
{"formula": "CeCoIn5", "space_group": "P4/mmm", "property": "orbital make-up of the electronic states", "method": {"name": "r²SCAN, with Löwdin's projections of the states", "program": "our DFT code", "known_error": "In our tests on 61 crystals, our DFT code and VASP agreed within 0.05 eV on a centre and 1 point on a share nine times in ten, but another choice of orbitals often changes a share by 10 to 60% of itself, and typically moves a centre by 0.1 eV, or by 0.3 for an early metal's d and 0.7 for a metal's p."}, "notes": ["Our DFT code projects the states on free atoms' orbitals, made orthogonal by Löwdin's method, and our own script averages over energy, so counts and shares are approximate.", "A shell's centre is the mean energy of the middle 80% of its filled states, over all its element's atoms, and its marks are the means around their 10% and 90% points. Its count includes its share of the bonds, so a formally empty shell has one too.", "Energies are from the Fermi level, and states are counted down to −12 eV, or −17 for Ce 5d, In 5s and In 5p. A shell may have gaps between its marks, so its centre is a mean and needn't be a level. Weight in a distant band can pull a mark far out, and the centre too.", "Densities of states are of both spins, and are converged to about 5%, except beside narrow peaks and in dips. Those at the Fermi level are averaged over about 0.1 eV, so beside a steep edge they take in its tail.", "The rest of the states lies in shells that aren't named, such as most elements' outer s, or in no orbital, as between the atoms. Most metals' empty p shells aren't projected on, so their neighbours' counts and shares take in part of that weight.", "The d shell of Ce is wide enough to take in part of the neighbours' states, so its weight in the filled states and at the Fermi level can be too high.", "These states are calculated without spin–orbit coupling, which would split Ce 4f and In 5p.", "The remaining notes are on the crystal's structure and ground state.", "r²SCAN leaves the 4f electron of trivalent Ce at the Fermi level, which can make an insulator a metal. A partly filled 4f shell has several states in r²SCAN, and a calculation can end in one that is up to 0.1 eV per atom above the lowest.", "r²SCAN can give a metal moments that are too large, or that the real one lacks, and can choose the wrong order."], "values": {"filled_shells": {"Ce 5d": {"electrons_per_atom": 2.6, "centre_eV": -2.44, "lower_mark_eV": -6.1, "upper_mark_eV": -0.7}, "Ce 4f": {"electrons_per_atom": 1.1, "centre_eV": -0.49, "lower_mark_eV": -1.3, "upper_mark_eV": -0.2}, "Co 3d": {"electrons_per_atom": 7.9, "centre_eV": -1.61, "lower_mark_eV": -2.8, "upper_mark_eV": -0.6}, "In 5s": {"electrons_per_atom": 1.1, "centre_eV": -5.59, "lower_mark_eV": -8.4, "upper_mark_eV": -2.4}, "In 5p": {"electrons_per_atom": 1.9, "centre_eV": -3.05, "lower_mark_eV": -7.2, "upper_mark_eV": -0.8}}, "states_at_the_fermi_level_per_eV_per_atom": 0.47, "mean_states_per_eV_per_atom_in_ranges_from_the_fermi_level": {"−1.5 to 0 eV": 0.83, "−0.3 to 0 eV": 0.41, "0 to 0.3 eV": 0.71, "0 to 1.5 eV": 1.3}, "shares_at_the_fermi_level_percent": {"In 5p": 31, "Ce 4f": 26, "Co 3d": 24, "Ce 5d": 10, "In 5s": 7, "the rest": 3}, "states_at_the_fermi_level_per_eV_per_atom_of_its_element": {"Ce 5d": 0.33, "Ce 4f": 0.85, "Co 3d": 0.77, "In 5s": 0.045, "In 5p": 0.2}}, "structure": {"cell": {"a": 4.635, "c": 7.492}, "sites": [["Ce", "1a", 0, 0, 0], ["Co", "1b", 0, 0, 0.5], ["In", "1c", 0.5, 0.5, 0], ["In", "4i", 0, 0.5, 0.3089]], "relaxed_in": "r²SCAN", "starting_structure": "a measured one from the Crystallography Open Database"}, "ground_state": {"method": "r²SCAN", "program": "our DFT code", "energy_above_hull_meV_per_atom": 0, "magnetic_order": "antiferromagnetic"}, "notes_on_the_results": {"notes": ["Within 1.5 eV of the Fermi level the density of states, per eV and atom and averaged over about 0.1 eV, is highest (2.55) at +1.25 eV. Within 1.5 eV of the Fermi level it is lowest (0.41) at −0.20 eV."]}, "run_times": {"this_property": ["Our DFT code, r²SCAN single point with density of states (14 atoms, 180 k-points, 900-point k-mesh for the density of states, spin-polarised): 45 s on 16 vCPUs (AMD EPYC)."]}}